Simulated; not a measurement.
{"formula": "La5Bi4Te", "space_group": "Immm", "property": "relaxed structure and formation energy", "method": {"name": "r²SCAN+rVV10", "program": "our DFT code", "known_error": "On compounds with a large volume per atom in our tests, it missed measured formation enthalpies by 0.06 eV per atom and volumes by 1.7% on average. Its competing phases and elements may have used one too. Put on one zero, their energies agreed within 0.13 meV per atom in nine of ten, but about one magnetic run in fifty ended in another state."}, "notes": ["A learned potential took the relaxation's first steps, and DFT finished it. No distortion of lower symmetry was looked for, except any that an order of spins or orbitals brings, so the crystal may be unstable against one.", "The values with spin–orbit coupling rest on a further run, with no atom moved. All the others leave it out. In our tests on six compounds, our DFT code and VASP differed by 0.01 eV per atom on average in the coupling's effect on the formation energy.", "The hull is built from a list of measured and predicted phases of these elements, in the same method. Most of those were relaxed by a learned potential and then loosely by DFT, which in a few left the potential's cell as it was.", "Without spin–orbit coupling, which lowers free atoms of Tl, Pb, Bi and Po, the cohesive energy is too high.", "The states at the Fermi level are averaged over about 0.1 eV.", "A label such as La1 counts that element's sites, in the structure's order.", "The formation energy is relative to double hcp La, rhombohedral Bi and trigonal Te.", "Our list of phases has no other structure of this formula, so none was compared."], "structure": {"cell": {"a": 4.669, "b": 6.59, "c": 23.285}, "sites": [["La", "2a", 0, 0, 0], ["La", "4i", 0, 0, 0.2002], ["La", "4i", 0, 0, 0.3986], ["Bi", "4j", 0.5, 0, 0.0992], ["Bi", "4j", 0.5, 0, 0.3006], ["Te", "2d", 0.5, 0, 0.5]], "relaxed_in": "r²SCAN+rVV10", "before_relaxation": {"source": "a calculated one from the Alexandria database", "space_group": "Immm", "cell": {"a": 4.686, "b": 6.62, "c": 23.405}, "sites": [["La", "2a", 0, 0, 0], ["La", "4i", 0, 0, 0.2002], ["La", "4i", 0, 0, 0.3992], ["Bi", "4j", 0.5, 0, 0.0993], ["Bi", "4j", 0.5, 0, 0.3007], ["Te", "2d", 0.5, 0, 0.5]]}}, "values": {"formation_energy_eV_per_atom": -1.433, "energy_above_hull_meV_per_atom": 3, "cohesive_energy_eV_per_atom": 4.82, "band_gap_eV": 0.0, "states_at_fermi_level_per_eV_per_atom": 0.29, "unenhanced_sommerfeld_coefficient_mJ_per_K2_per_mol_of_atoms": 0.69, "density_g_per_cm3": 7.69, "volume_Å3_per_atom": 35.82, "magnetic_order": "none", "formation_energy_with_spin_orbit_eV_per_atom": -1.421, "band_gap_with_spin_orbit_eV": 0.0, "states_at_fermi_level_with_spin_orbit_per_eV_per_atom": 0.31, "dimensions_of_bonding": 3, "is_polar": false, "nearest_neighbours_Å": {"La–Bi": 3.27, "La–Te": 3.3}, "neighbours": {"La1": "4 Bi at 3.28 Å and 2 Te at 3.30 Å", "La2": "6 Bi (4 at 3.30 and 2 at 3.31 Å) [octahedron]", "La3": "4 Bi (2 at 3.27 and 2 at 3.30 Å) and 2 Te at 3.32 Å", "Bi1": "6 La (2 at 3.28, 2 at 3.30 and 2 at 3.31 Å) [octahedron]", "Bi2": "6 La (2 at 3.27 and 4 at 3.30 Å) [octahedron]", "Te": "6 La (2 at 3.30 and 4 at 3.32 Å) [TeLa₆ octahedron]"}, "lowest_mixture_of_other_formulas": [{"formula": "La6Bi5Te", "space_group": "C2/m", "share_of_atoms": 0.6, "formation_energy_eV_per_atom": -1.417, "structure_is_from": "Alexandria"}, {"formula": "La4Bi3Te", "space_group": "I4/mmm", "share_of_atoms": 0.4, "formation_energy_eV_per_atom": -1.465, "structure_is_from": "Alexandria"}], "energy_above_that_mixture_meV_per_atom": 3}, "notes_on_the_results": {"notes": ["The relaxed crystal is itself among the listed phases, one from Alexandria.", "No lower state came from starting with parallel spins."]}, "run_times": {"relaxation_and_ground_state": ["The learned potential PET-MAD, first guess at the structure, which DFT may not use (10 atoms): 15 s on 4 vCPUs (AMD EPYC).", "Our DFT code, r²SCAN+rVV10 single point, 2 runs (10 atoms): 15 s (96 k-points, light settings) and 18 s (25 k-points, spin-polarised) on 4 vCPUs (AMD EPYC).", "Our DFT code, r²SCAN+rVV10 single point, 2 runs (10 atoms, 96 k-points, spin-polarised, light settings): 12 to 14 s each on 16 vCPUs (AMD EPYC).", "Our DFT code, r²SCAN+rVV10 relaxation, 2 runs (10 atoms): 16 s (288 k-points, 3 steps) and 17 s (120 k-points, 5 steps) on 16 vCPUs (AMD EPYC).", "Our DFT code, r²SCAN+rVV10 single point with band energies (10 atoms, 120 k-points, bands at 117 k-points): 23 s on 16 vCPUs (AMD EPYC).", "Our DFT code, r²SCAN+rVV10 single point with density of states (10 atoms, 64 k-points, 512-point k-mesh for the density of states): 14 s on 16 vCPUs (AMD EPYC).", "Our DFT code, r²SCAN+rVV10+SOC single point with density of states (10 atoms, 64 k-points, 512-point k-mesh for the density of states): 50 s on 16 vCPUs (AMD EPYC).", "Together these used 42 vCPU-minutes."]}}